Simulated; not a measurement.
{"formula": "C40H26K2O8", "space_group": "C2/c", "property": "electric field gradients and quadrupole couplings", "method": {"name": "r²SCAN+rVV10", "program": "dft", "known_error": "In our tests on 74 crystals, 83 quadrupole couplings of various elements lay typically 10% from the measured ones, and within 25% four times in five, though small ones can be far off."}, "notes": ["The gradients are for atoms at rest. Vzz is the tensor's principal value of largest size. A coupling is the size of eQVzz/h, for the isotope's tabulated quadrupole moment Q (Stone, IAEA, INDC(NDS)-0833, 2021). A site's number counts its element's sites in the structure's order.", "Our tests had no ²H. Where water or a CH₃, NH₃ or NH₄ group turns, a measured coupling is an average, and can be far smaller.", "The remaining notes are on the crystal's structure and ground state.", "The gap in r²SCAN+rVV10 is typically 20 to 30% too narrow, by our tests."], "structure": {"cell": {"a": 34.844, "b": 6.861, "c": 5.947, "beta": 97.21}, "sites": [["K", "4e", 0, 0.2045, 0.25], ["H", "4e", 0, 0.6471, 0.25], ["H", "8f", 0.0801, 0.3902, 0.406], ["H", "8f", 0.1185, 0.0981, 0.0291], ["H", "8f", 0.1456, 0.394, 0.3087], ["H", "8f", 0.1852, 0.108, 0.94], ["H", "8f", 0.1976, 0.382, 0.2271], ["H", "8f", 0.2378, 0.1156, 0.8681], ["C", "8f", 0.0546, 0.2363, 0.7836], ["C", "8f", 0.0948, 0.2424, 0.724], ["C", "8f", 0.1031, 0.327, 0.5225], ["C", "8f", 0.1249, 0.1634, 0.8721], ["C", "8f", 0.1406, 0.3292, 0.4684], ["C", "8f", 0.1625, 0.1696, 0.82], ["C", "8f", 0.1714, 0.2503, 0.6157], ["C", "8f", 0.2113, 0.2498, 0.5572], ["C", "8f", 0.2202, 0.3234, 0.3499], ["C", "8f", 0.2424, 0.1758, 0.7053], ["O", "8f", 0.0308, 0.3613, 0.6767], ["O", "8f", 0.0453, 0.1203, 0.9269]], "relaxed_in": "r²SCAN+rVV10", "starting_structure": "a measured one from the Crystallography Open Database"}, "values": {"sites": {"K": {"Vzz_1e21_V_per_m2": -2.39, "asymmetry": 0.09, "Vzz_axis": "at 22° to its shortest bond (to O)", "isotope": "39K", "quadrupole_coupling_size_MHz": 3.48, "highest_NQR_line_MHz": 1.74}, "H1": {"Vzz_1e21_V_per_m2": 0.25, "asymmetry": 0.09, "isotope": "2H", "quadrupole_coupling_size_MHz": 0.017, "highest_NQR_line_MHz": 0.013}, "H2": {"Vzz_1e21_V_per_m2": 2.86, "asymmetry": 0.05, "isotope": "2H", "quadrupole_coupling_size_MHz": 0.198, "highest_NQR_line_MHz": 0.151}, "H3": {"Vzz_1e21_V_per_m2": 2.83, "asymmetry": 0.04, "isotope": "2H", "quadrupole_coupling_size_MHz": 0.196, "highest_NQR_line_MHz": 0.149}, "H4": {"Vzz_1e21_V_per_m2": 2.88, "asymmetry": 0.08, "isotope": "2H", "quadrupole_coupling_size_MHz": 0.199, "highest_NQR_line_MHz": 0.153}, "H5": {"Vzz_1e21_V_per_m2": 2.9, "asymmetry": 0.07, "isotope": "2H", "quadrupole_coupling_size_MHz": 0.201, "highest_NQR_line_MHz": 0.154}, "H6": {"Vzz_1e21_V_per_m2": 2.89, "asymmetry": 0.07, "isotope": "2H", "quadrupole_coupling_size_MHz": 0.2, "highest_NQR_line_MHz": 0.154}, "H7": {"Vzz_1e21_V_per_m2": 2.87, "asymmetry": 0.07, "isotope": "2H", "quadrupole_coupling_size_MHz": 0.198, "highest_NQR_line_MHz": 0.152}, "C1": {"Vzz_1e21_V_per_m2": 3.83, "asymmetry": 0.56}, "C2": {"Vzz_1e21_V_per_m2": 2.41, "asymmetry": 0.5}, "C3": {"Vzz_1e21_V_per_m2": 3.3, "asymmetry": 0.07}, "C4": {"Vzz_1e21_V_per_m2": 3.48, "asymmetry": 0.06}, "C5": {"Vzz_1e21_V_per_m2": 2.88, "asymmetry": 0.11}, "C6": {"Vzz_1e21_V_per_m2": 2.83, "asymmetry": 0.12}, "C7": {"Vzz_1e21_V_per_m2": 2.84, "asymmetry": 0.38}, "C8": {"Vzz_1e21_V_per_m2": 2.68, "asymmetry": 0.39}, "C9": {"Vzz_1e21_V_per_m2": 2.96, "asymmetry": 0.09}, "C10": {"Vzz_1e21_V_per_m2": 2.99, "asymmetry": 0.08}, "O1": {"Vzz_1e21_V_per_m2": 10.8, "asymmetry": 0.53, "isotope": "17O", "quadrupole_coupling_size_MHz": 6.66, "highest_NQR_line_MHz": 1.9}, "O2": {"Vzz_1e21_V_per_m2": -14.4, "asymmetry": 0.27, "isotope": "17O", "quadrupole_coupling_size_MHz": 8.93, "highest_NQR_line_MHz": 2.64}}}, "ground_state": {"method": "r²SCAN+rVV10", "program": "dft", "energy_above_hull_meV_per_atom": 146, "magnetic_order": "none"}, "run_times": {"this_property": ["r²SCAN+rVV10 single point with electric field gradients (76 atoms, 60 k-points): 28 s on 16 vCPUs (AMD EPYC)."]}}